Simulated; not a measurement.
{"formula": "Ba5Co5O14", "space_group": "C2", "property": "Bader charges", "method": {"name": "r²SCAN+U (U = 2.3 eV on Co), with Bader's analysis of the density", "program": "our DFT code", "known_error": "In our tests on over 100 crystals, our DFT code's and VASP's mean charges of an element differed by 0.01 e in the median, and by about 0.3 e at most, in perchlorates, where our DFT code's match a calculation with all the electrons."}, "notes": ["Sites are numbered by element in the order of the structure's list, and are given only where an element's atoms differ by 0.05 e or more.", "A Bader charge is not an oxidation state: in a salt it's usually smaller, and in an alloy it also counts how the atoms share the space.", "Our own script averages the atoms' charges, and gives any maximum of the density on a bond between two like atoms of a non-metal or metalloid to those atoms.", "The remaining notes are on the crystal's structure and ground state.", "In our tests on oxides, the gap in r²SCAN with a U missed measured ones by 0.5 eV on average, and was about as often too wide as too narrow.", "r²SCAN+U can choose the wrong magnetic order, or give one to a crystal that really has none.", "With a U, an order of the d orbitals can distort a crystal far more than it really does."], "caution": "The crystal's structure or ground state is in some doubt; see the notes after the results.", "values": {"mean_charges_e": {"Ba": 1.61, "Co": 1.6, "O": -1.15}, "charges_of_unlike_sites_e": {"Co1": 1.61, "Co2": 1.51, "Co3": 1.68, "O1": -1.13, "O2": -1.13, "O3": -1.18, "O4": -1.18, "O5": -1.15, "O6": -1.18, "O7": -1.08}, "mean_basin_volumes_Å3": {"Ba": 22.1, "Co": 7.7, "O": 13.0}}, "structure": {"cell": {"a": 9.828, "b": 5.663, "c": 11.868, "beta": 90.02}, "sites": [["Ba", "2a", 0, 0, 0], ["Ba", "4c", 0.1661, 0.4843, 0.7713], ["Ba", "4c", 0.1678, 0.4814, 0.4195], ["Co", "2b", 0, 0.9814, 0.5], ["Co", "4c", 0.0025, 0.9827, 0.2916], ["Co", "4c", 0.1672, 0.4839, 0.1388], ["O", "4c", 0.0712, 0.2004, 0.6009], ["O", "4c", 0.0707, 0.763, 0.6019], ["O", "4c", 0.0798, 0.2315, 0.1981], ["O", "4c", 0.08, 0.7446, 0.191], ["O", "4c", 0.1485, 0.981, 0.3967], ["O", "4c", 0.1643, 0.9862, 0.8011], ["O", "4c", 0.168, 0.4636, 0.9928]], "relaxed_in": "r²SCAN+U (U = 2.3 eV on Co)", "starting_structure": "a calculated one from the Materials Project"}, "ground_state": {"method": "r²SCAN+U", "program": "our DFT code", "energy_above_hull_meV_per_atom": 2, "magnetic_order": "ferrimagnetic", "kind_of_order_is_decided_in_this_method": false}, "notes_on_the_results": {"notes": ["The remaining notes are on the crystal's structure and ground state.", "The crystal's relaxation began in space group P-3m1 with 24 atoms in the primitive cell, and didn't keep that symmetry.", "The magnetic order is undecided, since the lowest states are too close to rank with confidence."]}, "run_times": {"this_property": ["Our DFT code, r²SCAN+U single point with Bader charges (24 atoms, 120 k-points, spin-polarised): 2.5 min on 16 vCPUs (AMD EPYC)."]}}